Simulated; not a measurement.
{"formula": "Cu2MgSiSe4", "space_group": "Pmn2_1", "property": "barrier to an ion's migration", "of": {"ion": "Cu", "charge": 1, "mechanism": "vacancy", "path": "the easiest"}, "method": {"name": "r²SCAN in a supercell, on paths from nudged elastic bands in the learned potential PET-MAD", "program": "The DFT code, with UPET 0.3.1 and ASE 3.30 for the paths"}, "notes": ["The barrier is the least energy, above the lowest form of one isolated vacancy, at which the hops that were found join into an endless path. The energy to make the vacancy, its binding to other defects, and zero-point motion are left out.", "The supercell has 64 atoms and repeats every 12.3 Å, with the crystal's lattice held. The vacancy is made by removing Cu⁺, against a uniform background charge, so no polaron goes with it.", "The potential's own figures, the neighbours at the saddle and the size corrections come from structures that the learned potential PET-MAD relaxed and DFT didn't. The potential was trained on r²SCAN, and has no notion of charge.", "Each energy has its own size correction, for the strain between the defect and its periodic copies, which the potential finds in a cell of 256 atoms.", "The search follows a limited number of forms and hops, and can miss a lower path.", "Fixed settings of the search for hops, unless a run says otherwise: BFGS relaxes the defect's forms to 0.015 eV/Å or for 150 steps, whichever comes first. Each hop is first relaxed halfway along, in up to 5 of the roomiest ways past the atoms in between. Only hops that may bear on a barrier, and a few more, get a band, by one of those ways. Another way gets one only if its middle lies below that band's top, so a lower way can be missed. A band starts with 5 to 9 images between its ends, and has springs of 1 eV/Å² and the improved tangent. FIRE moves it to 0.3 eV/Å or for 25 steps, and then, with its top image climbing and looser limits for the others, to 0.04 eV/Å or for 80 steps. A band that passes a resting place is split there. A top image that hasn't settled is then moved on its own, by BFGS. A hop is given up if its ends relax to other places, if over 0.12 eV/Å is left on its top image, or if an atom jumps over 2.2 Å between images. In a larger cell BFGS relaxes each form and saddle to 0.01 eV/Å or for 110 steps, with a saddle kept from moving along its band. Any band still running 120 minutes into the search is stopped, and so is any relaxation at 180 minutes.", "Fixed settings of DFT's correction of a hop: it takes up to 10 quasi-Newton steps, which start from the potential's force constants and move no atom over 0.2 Å. They end once the next is predicted to change the energy by under 0.02 eV, or 0.06 after the last that is allowed, and that change is added. A saddle whose first forces reach 0.15 eV/Å (rms) is also tested by a step off it, if any step is left.", "The remaining notes are on the crystal's structure and ground state.", "r²SCAN puts Cu's and Ag's filled d levels too high, so such a compound's gap is typically 0.6 to 1.1 eV too narrow, and can close."], "values": {"barrier_eV": 0.83, "path_crosses_the_crystal": "along c", "hops_calculated_in_DFT": [{"between": "two Cu sites", "length_Å": 4.05, "saddle_above_the_lowest_form_eV": 0.83}, {"between": "two Cu sites", "length_Å": 3.94, "direction": "along a", "saddle_above_the_lowest_form_eV": 0.93}, {"between": "two Cu sites", "length_Å": 4.02, "direction": "along a", "saddle_above_the_lowest_form_eV": 0.96}], "neighbours_of_the_moving_ion": {"at_the_limiting_saddle": "2 Se at 2.25 to 2.30 Å, 1 more Se at 2.66 Å and 1 Si at 3.03 Å", "nearest_other_atom_there": "Mg at 3.17 Å", "nearest_Se_there_had_they_not_moved": "1.93 to 2.09 Å", "nearest_Se_when_it_is_on_its_lattice_site": "4 at 2.40 to 2.44 Å"}, "size_correction_in_the_barrier_eV": -0.01, "by_the_learned_potential_alone": {"barrier_eV": 0.8, "energies_along_the_limiting_hop_without_size_correction_eV": [0.0, 0.16, 0.37, 0.52, 0.73, 0.82, 0.6, 0.18, 0.0], "limiting_hop_bows_by_Å": 0.8}}, "structure": {"cell": {"a": 7.955, "b": 6.782, "c": 6.514}, "sites": [["Cu", "4b", 0.2474, 0.177, 0], ["Mg", "2a", 0, 0.3461, 0.4889], ["Si", "2a", 0, 0.6764, 0.9913], ["Se", "2a", 0, 0.3533, 0.8868], ["Se", "2a", 0, 0.6967, 0.344], ["Se", "4b", 0.2315, 0.8409, 0.8678]], "relaxed_in": "r²SCAN", "starting_structure": "a measured one from the Crystallography Open Database"}, "ground_state": {"method": "r²SCAN", "program": "dft", "energy_above_hull_meV_per_atom": 14, "magnetic_order": "none"}, "notes_on_the_results": {"notes": ["For the lowest vacancy, the limiting saddle and the other saddles, DFT's energy is that of a structure which the potential relaxed and DFT didn't, since DFT's forces on it were already small.", "On the potential's vacancy and saddle, r²SCAN found forces of 0.04 eV/Å (rms), for which the change from relaxing, under 0.02 eV, was only estimated.", "Of 6 candidate hops, the potential has a finished band for each. With no correction for the cell's size, it has the limiting hop's top at 0.82 eV. The lowest hops that this calculation left to the potential are one of 5.46 Å, with its top at 1.01 eV; one of 5.67 Å, at 1.30 eV; another of 5.67 Å, at 1.31 eV.", "By the potential alone, on structures that it relaxed and with its size corrections, joining hops into one network in the ac plane takes 0.12 eV more than its own easiest path.", "Joining hops into one network in all three directions takes 1.03 eV, by a calculation that rests partly on structures which only the potential relaxed.", "In the supercell the potential has 0.82 eV for the saddle that limits its own easiest path, and on the same structures, with no atom moved, a second potential, PET-OMat, has 0.79 eV."]}, "run_times": {"this_property": ["The learned potential PET-MAD, relaxations and nudged elastic bands for a vacancy's hops, then single points of the smaller cell in PET-OMat (63 atoms, at least 6 paths, minima and saddles relaxed again with 255 atoms): 3.4 min on 16 vCPUs (AMD EPYC).", "The learned potential PET-MAD, finite-difference Hessian to precondition DFT's steps, 4 runs (63 atoms): 42 to 46 s each on 4 vCPUs, summing to 2.9 min.", "r²SCAN single point, 4 runs (63 atoms, 1 k-point, charged cell): 33 to 48 s each on 4 vCPUs (AMD EPYC), summing to 2.7 min.", "Together these used 77 vCPU-minutes."]}}